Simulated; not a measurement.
{"formula": "Al3(PO4)2F3·7H2O", "space_group": "P-1", "property": "refractive index and optical absorption", "method": {"name": "r²SCAN+rVV10 by independent particles, moved to HSE06's gap, without excitons, local fields, phonons or spin–orbit coupling", "program": "dft", "known_error": "In our tests on 54 crystals with direct gaps over 1.2 eV, it missed the refractive index measured below the gap by 3% on average, while Abbe numbers were about a quarter too high, and absorption near the edge was often only half the measured."}, "notes": ["Local fields would lower the index and the absorption most for light polarised perpendicular to its layers. In our tests on four layered semiconductors, that index less the one within the layers was 0.2 to 0.6 too high, so a large birefringence may be half the real one, and a small one many times too small or of the wrong sign.", "The onsets share the error of HSE06's gap. In our tests on 19 crystals other than halides to which it gave over 6 eV, HSE06 missed the measured gap, mostly an edge of absorption, by 0.65 eV on average, and was usually too narrow.", "The remaining notes are on the crystal's structure and ground state.", "The gap in r²SCAN+rVV10 is typically 20 to 30% too narrow, by our tests."], "structure": {"cell": {"a": 6.973, "b": 9.216, "c": 10.093, "alpha": 95.82, "beta": 98, "gamma": 100.45}, "sites": [["Al", "2i", 0.1204, 0.1856, 0.3503], ["Al", "2i", 0.206, 0.7266, 0.125], ["Al", "2i", 0.3217, 0.0545, 0.7948], ["H", "2i", 0.1215, 0.4095, 0.0206], ["H", "2i", 0.1388, 0.2515, 0.9513], ["H", "2i", 0.1597, 0.4602, 0.41], ["H", "2i", 0.1449, 0.4356, 0.2523], ["H", "2i", 0.1874, 0.6581, 0.5474], ["H", "2i", 0.2988, 0.6043, 0.8995], ["H", "2i", 0.2957, 0.3812, 0.7832], ["H", "2i", 0.2952, 0.5527, 0.6352], ["H", "2i", 0.3105, 0.9952, 0.5354], ["H", "2i", 0.3238, 0.779, 0.907], ["H", "2i", 0.3679, 0.2534, 0.57], ["H", "2i", 0.4744, 0.9185, 0.6112], ["H", "2i", 0.5019, 0.3222, 0.4652], ["H", "2i", 0.4907, 0.5253, 0.19], ["P", "2i", 0.0349, 0.8358, 0.3722], ["P", "2i", 0.3042, 0.0713, 0.1021], ["O", "2i", 0.0159, 0.7763, 0.5076], ["O", "2i", 0.0695, 0.3367, 0.9402], ["O", "2i", 0.1015, 0.3884, 0.3286], ["O", "2i", 0.1484, 0.999, 0.3997], ["O", "2i", 0.151, 0.7391, 0.2984], ["O", "2i", 0.1843, 0.9161, 0.1001], ["O", "2i", 0.1747, 0.1735, 0.705], ["O", "2i", 0.2533, 0.1842, 0.2066], ["O", "2i", 0.2574, 0.6913, 0.9436], ["O", "2i", 0.2664, 0.1241, 0.9622], ["O", "2i", 0.2816, 0.5904, 0.5473], ["O", "2i", 0.3731, 0.2581, 0.4749], ["O", "2i", 0.3712, 0.4817, 0.7858], ["O", "2i", 0.4002, 0.9969, 0.6213], ["O", "2i", 0.4723, 0.9277, 0.8635], ["F", "2i", 0.1126, 0.8962, 0.7599], ["F", "2i", 0.2367, 0.5362, 0.1387], ["F", "2i", 0.4714, 0.7858, 0.1863]], "relaxed_in": "r²SCAN+rVV10", "starting_structure": "a measured one, of the deuterated compound, from the Crystallography Open Database"}, "values": {"refractive_index_at_long_wavelengths": 1.51, "electronic_permittivity": 2.27, "refractive_index_at_589_nm": 1.51, "refractive_index_at_589_nm_by_polarisation": {"at 35° from a": 1.51, "at 42° from c": 1.51, "at 13° from b": 1.52}, "birefringence_at_long_wavelengths": 0.011, "birefringence_at_589_nm": 0.011, "abbe_number": 99, "onset_of_direct_absorption_at_1_per_μm_eV": 8.37, "onset_above_band_gap_eV": 1.09, "onset_of_direct_absorption_at_10_per_μm_eV": 9.18, "direct_absorption_at_589_nm_per_μm": 0, "efficiency_of_an_ideal_solar_cell_0.5_μm_thick_by_direct_absorption_percent": 0.0}, "ground_state": {"method": "r²SCAN+rVV10", "program": "dft", "energy_above_hull_meV_per_atom": 1, "magnetic_order": "none"}, "notes_on_the_results": {"notes": ["Every transition is moved up by 1.34 eV, which makes the least direct gap 7.34 eV, as in HSE06. The band gap in HSE06 is 7.27 eV, and without phonons nothing is absorbed between the two.", "The transition across r²SCAN+rVV10's least direct gap, at Γ, is forbidden or nearly so: its Kane energy 2|p|²/m is under 0.01 eV. The first transition at that point whose mean Kane energy is 1 eV or more lies 1.20 eV higher.", "Direct absorption that is under 1 per μm, but can still matter in a thick piece, begins at the least direct gap of 7.34 eV.", "Some polarisation reaches 1 per μm at 7.99 eV, and at 8.56 eV all of them do, a spread of 0.57 eV. The first polarisation lies at 38° from c and the last nearly perpendicular to the ac plane, 86° apart.", "Up to 14 eV, the mean ε₂, smoothed by 0.1 eV, has a peak of 2.2 at 12.4 eV."]}, "run_times": {"this_property": ["HSE06 single point with band energies (74 atoms, 12 k-points, bands at 7 k-points): 37 s on 32 vCPUs (AMD EPYC).", "r²SCAN+rVV10 single point with independent-particle optics (74 atoms, 36 k-points, 316 bands, k·p interpolation between the k-points): 99 s on 16 vCPUs (AMD EPYC).", "r²SCAN+rVV10 single point with independent-particle optics (74 atoms, 36 k-points, 1 k-point for the optics, 121 empty bands): 56 s on 16 vCPUs (AMD EPYC).", "Together these used 61 vCPU-minutes."]}}